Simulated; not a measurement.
{"material": "amorphous Si₇₀La₁₃Zr₁₀P₇ oxide", "family": "silicate glasses and oxynitrides", "design": {"base": "Si", "second": "La", "second_percent": 13, "third": "P", "third_percent": 7, "fourth": "Zr", "fourth_percent": 10, "nitrogen": 0}, "nominal_atomic_percent": {"La": 4.38, "O": 66.33, "P": 2.36, "Si": 23.57, "Zr": 3.37}, "method": "One cell of this glass, which learned potentials quenched from the melt and DFT then relaxed. One cell's values scatter about the glass's. Springs kept the hot anions from pairing. So fast a quench leaves more disorder than a real glass has, and the composition may really crystallise or unmix. VASP then calculated the cells in r²SCAN+rVV10 at one k-point, without spin. A learned potential proposes how the ions follow a strain or a field, and directions in which it slides are pinned. That can leave one cell's modulus a fifth too high. The moduli are Voigt's averages, an upper bound. Neighbours are counted within 1.32 times the cation's usual distance to its three nearest anions, and their means are over the cations. The mean bond length averages each kind of bond's median. The formation energy is from the elements' crystals and molecules, with no correction. The electrons' responses are plain r²SCAN's. The spectrum is of independent electrons on a finer mesh, with the empty bands raised by HSE06's shift. Tauc's line is fitted where α is 30,000 to 200,000 per cm, and no gap is given where it ends well below the cells' lowest transitions. The index is at 633 nm, from ε∞ in a finite field, with that spectrum's dispersion.", "check_against_measurements": {"summary": "Against measurements on dense films and bulk glasses of oxides and oxynitrides, this method's mean error, and its root-mean-square error in a change, were: density 1% low and 5% (45 cases); Young's modulus 18% low and 21% (29 cases); index 1% high and 3% (34 cases); dielectric constant κ 3% low and 37% (76 cases); Tauc gap 13% low and 23% (31 cases, and 1 with no value). Over amorphous materials of all sorts, they were 1% high and 2% for 50 bond lengths, and 1% high and 13% for 53 coordination numbers. No formation energy or thermal conductivity was compared.", "properties": {"density": {"bar": "met", "least_change_taken_as_resolved": "12%"}, "Young's modulus": {"bar": "missed, with an error in a change of 21% (23% among films), against a bar of 11% and 64% for predicting no change", "least_change_taken_as_resolved": "26%"}, "refractive index": {"bar": "missed, with an error in a change of 4.1% among films, against a bar of 3.5% and 19% for predicting no change", "least_change_taken_as_resolved": "7%"}, "dielectric constant κ": {"bar": "missed, with an error in a change of 37% (45% among films), against a bar of 15% and 90% for predicting no change", "least_change_taken_as_resolved": "45%"}, "Tauc gap": {"bar": "missed, with an error in a change of 23%, against a bar of 9% and 39% for predicting no change", "least_change_taken_as_resolved": "26%"}, "mean bond length": {"bar": "missed, with an error in a change of 2.7% among films, against a bar of 2% and 22% for predicting no change", "least_change_taken_as_resolved": "4%"}, "mean coordination number": {"bar": "missed, with an error in a change of 13% (15% among films), against a bar of 10% and 69% for predicting no change", "least_change_taken_as_resolved": "17%"}}}, "atoms_in_the_cell": {"La": 5, "O": 67, "P": 3, "Si": 23, "Zr": 3}, "density_g_per_cm3": 3.398, "youngs_modulus_gpa": 65.004, "mean_coordination": 4.618, "mean_bond_length_angstrom": 1.896, "formation_energy_ev_per_atom": -3.078, "static_dielectric_constant": 8.263, "refractive_index": 1.664, "tauc_gap_ev": 6.057, "bulk_modulus_gpa": 44.748, "shear_modulus_gpa": 25.838, "electronic_dielectric_constant": 2.724, "hse06_gap_between_levels_at_gamma_ev": 5.788, "failures": [], "structure_from_the_learned_potential": {"cubic_cell_side_angstrom": 11.099, "positions_angstrom": {"La": [[6.403, 7.911, 4.824], [5.354, 3.876, 6.153], [9.761, 9.985, 7.879], [2.821, 6.06, 4.253], [2.648, 9.619, 9.995]], "O": [[6.703, 8.501, 7.988], [10.09, 7.243, 8.537], [5.279, 6.32, 8.348], [2.308, 4.764, 1.689], [4.854, 10.195, 9.348], [6.599, 2.384, 7.804], [10.275, 7.351, 0.075], [7.239, 9.52, 10.261], [6.718, 5.816, 2.423], [10.125, 5.04, 1.221], [0.352, 5.17, 9.401], [2.827, 10.75, 7.064], [0.437, 0.547, 2.405], [7.165, 10.998, 8.082], [2.587, 6.353, 7.854], [0.027, 9.352, 9.581], [0.228, 2.296, 10.256], [4.497, 6.601, 5.928], [9.407, 0.378, 0.532], [7.042, 4.997, 5.015], [7.388, 1.366, 10.016], [3.797, 8.507, 7.675], [5.553, 7.992, 0.607], [8.086, 8.212, 1.231], [2.564, 0.469, 4.115], [0.288, 3.929, 6.918], [3.589, 6.84, 1.617], [0.293, 5.322, 3.544], [9.48, 6.089, 5.196], [9.068, 0.582, 5.696], [4.527, 2.187, 5.081], [2.411, 2.409, 0.519], [4.707, 4.874, 3.647], [0.45, 10.172, 4.5], [0.287, 1.735, 4.777], [1.5, 7.263, 9.854], [2.34, 2.214, 6.777], [6.37, 3.271, 2.706], [6.993, 1.064, 1.415], [0.367, 3.111, 2.148], [9.214, 3.987, 3.575], [4.761, 1.125, 2.74], [7.058, 1.063, 4.074], [2.741, 4.517, 5.856], [7.848, 9.574, 4.787], [1.462, 11.074, 0.082], [8.998, 3.755, 6.222], [2.38, 1.09, 9.175], [8.745, 2.893, 0.542], [5.053, 9.625, 5.66], [7.826, 6.145, 7.519], [3.172, 5.5, 10.398], [2.78, 2.804, 3.184], [9.139, 11.094, 3.075], [9.733, 7.247, 2.841], [2.399, 4.088, 8.545], [10.503, 9.373, 1.622], [0.361, 0.691, 7.46], [4.888, 8.307, 3.054], [0.627, 7.519, 4.6], [9.013, 1.498, 8.137], [9.013, 4.27, 9.145], [4.908, 4.588, 1.153], [7.226, 6.921, 10.061], [3.492, 9.268, 1.122], [2.572, 8.763, 5.38], [0.215, 8.919, 6.761]], "P": [[5.757, 4.7, 2.521], [7.519, 1.417, 8.467], [4.405, 8.215, 1.635]], "Si": [[8.254, 11.083, 4.42], [1.547, 1.437, 10.588], [6.818, 6.912, 8.48], [0.953, 8.942, 5.384], [9.683, 8.016, 1.408], [3.527, 5.395, 0.823], [1.926, 3.767, 7.041], [3.663, 9.523, 6.38], [10.469, 4.311, 2.583], [3.683, 1.617, 3.859], [4.032, 6.917, 7.457], [0.943, 0.515, 3.942], [8.17, 1.434, 0.377], [10.181, 10.93, 1.862], [10.523, 6.61, 4.057], [1.971, 0.906, 7.614], [1.977, 5.62, 9.234], [6.299, 1.612, 2.755], [11.033, 7.746, 9.778], [1.968, 3.163, 1.86], [7.066, 8.145, 0.011], [8.584, 4.659, 4.938], [6.311, 9.836, 8.927]], "Zr": [[9.792, 5.344, 7.805], [10.262, 2.066, 6.368], [10.205, 3.88, 10.664]]}}, "structure_relaxed_by_dft": {"cubic_cell_side_angstrom": 11.074, "positions_angstrom": {"La": [[6.408, 7.876, 4.787], [5.333, 3.893, 6.165], [9.735, 9.974, 7.84], [2.836, 6.136, 4.188], [2.597, 9.6, 9.955]], "O": [[6.693, 8.509, 8.005], [9.997, 7.242, 8.495], [5.227, 6.355, 8.391], [2.3, 4.714, 1.716], [4.818, 10.183, 9.349], [6.594, 2.4, 7.802], [10.178, 7.31, 0.068], [7.197, 9.527, 10.29], [6.739, 5.756, 2.36], [10.187, 5.029, 1.226], [0.302, 5.179, 9.328], [2.861, 10.77, 7.004], [0.548, 0.483, 2.395], [7.142, 10.998, 8.096], [2.562, 6.394, 7.829], [11.006, 9.336, 9.591], [0.224, 2.346, 10.167], [4.518, 6.592, 5.928], [9.441, 0.365, 0.525], [7.007, 5.015, 4.98], [7.417, 1.402, 10.006], [3.804, 8.528, 7.64], [5.521, 7.988, 0.662], [8.05, 8.221, 1.287], [2.588, 0.43, 4.191], [0.25, 3.956, 6.835], [3.53, 6.808, 1.566], [0.313, 5.294, 3.572], [9.456, 6.048, 5.219], [9.078, 0.532, 5.704], [4.56, 2.174, 5.09], [2.396, 2.394, 0.502], [4.7, 4.889, 3.599], [0.449, 10.13, 4.539], [0.282, 1.721, 4.748], [1.439, 7.261, 9.819], [2.312, 2.249, 6.7], [6.322, 3.233, 2.683], [7.008, 1.024, 1.412], [0.375, 3.049, 2.193], [9.194, 3.975, 3.563], [4.785, 1.032, 2.772], [7.105, 1.048, 4.06], [2.715, 4.568, 5.786], [7.907, 9.506, 4.711], [1.374, 0.001, 11.068], [8.916, 3.708, 6.198], [2.406, 1.14, 9.119], [8.774, 2.877, 0.599], [5.091, 9.617, 5.622], [7.745, 6.132, 7.5], [3.094, 5.46, 10.366], [2.81, 2.716, 3.164], [9.214, 0.032, 3.068], [9.717, 7.199, 2.856], [2.354, 4.115, 8.461], [10.514, 9.312, 1.639], [0.377, 0.705, 7.442], [4.765, 8.202, 3.085], [0.61, 7.496, 4.651], [9.004, 1.505, 8.11], [8.937, 4.264, 9.112], [4.889, 4.567, 1.119], [7.198, 6.927, 10.075], [3.433, 9.237, 1.13], [2.604, 8.737, 5.349], [0.331, 8.906, 6.844]], "P": [[5.745, 4.673, 2.482], [7.516, 1.438, 8.461], [4.335, 8.177, 1.642]], "Si": [[8.299, 11.036, 4.393], [1.534, 1.473, 10.507], [6.78, 6.918, 8.494], [0.982, 8.91, 5.422], [9.649, 7.98, 1.428], [3.486, 5.345, 0.807], [1.891, 3.804, 6.95], [3.692, 9.533, 6.335], [10.476, 4.277, 2.594], [3.714, 1.564, 3.884], [4.017, 6.933, 7.442], [0.971, 0.484, 3.961], [8.195, 1.417, 0.395], [10.241, 10.888, 1.843], [10.507, 6.575, 4.081], [1.99, 0.939, 7.559], [1.931, 5.628, 9.182], [6.307, 1.572, 2.75], [10.937, 7.726, 9.752], [1.969, 3.108, 1.875], [7.031, 8.146, 0.061], [8.54, 4.632, 4.919], [6.286, 9.84, 8.944]], "Zr": [[9.721, 5.34, 7.765], [10.24, 2.063, 6.346], [10.157, 3.904, 10.624]]}}, "run_times": ["melt and quench on the learned potential PET-MAD-S 1.6 (with VASP's single points, to correct its pressure), 6 runs (98 to 101 atoms): 7,272 to 8,296 s each on 4 vCPUs (AMD EPYC).", "r²SCAN+rVV10 relaxation in VASP, 6 runs (98 to 101 atoms): 253 to 1,716 s each on 16 vCPUs (AMD EPYC, Intel Xeon).", "r²SCAN response to a field in VASP, 4 runs (98 to 101 atoms): 1,980 to 3,247 s each on 16 vCPUs (AMD EPYC).", "r²SCAN response to a field in VASP (again, by damped steps, as the Born charges had missed their sum rule), 2 runs (98 to 101 atoms): 2,597 to 2,627 s each on 16 vCPUs (AMD EPYC).", "r²SCAN+rVV10 force constants in VASP, 4 runs (98 to 101 atoms): 739 to 977 s each on 16 vCPUs (AMD EPYC, Intel Xeon).", "r²SCAN+rVV10 elastic constants in VASP, 5 runs (98 to 101 atoms): 1,084 to 1,891 s each on 16 vCPUs (AMD EPYC, Intel Xeon).", "HSE06 levels in VASP, 4 runs (98 to 101 atoms): 201 to 269 s each on 16 vCPUs (AMD EPYC).", "r²SCAN optical spectrum in VASP, 4 runs (98 to 101 atoms): 858 to 1,081 s each on 16 vCPUs (AMD EPYC, Intel Xeon)."]}